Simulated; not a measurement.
{"formula": "BiMoO4", "space_group": "Cmcm", "property": "orbital make-up of the electronic states", "method": {"name": "r²SCAN+U (U = 2.7 eV on Mo), with Löwdin's projections of the states", "program": "our DFT code", "known_error": "In our tests on eleven compounds of Cr to Ni, VASP's U, which acts on other orbitals than our DFT code's, gave the d states 1 to 9 points more of the valence edge, in one made the lowest empty state another band's, and moved the d states' centre up by up to 0.4 eV and the anion's p down by up to 0.6 in the five where those were compared, while another choice of orbitals often changes a share by 10 to 60% of itself."}, "notes": ["Our DFT code projects the states on free atoms' orbitals, made orthogonal by Löwdin's method, and our own script averages over energy, so counts and shares are approximate.", "A shell's centre is the mean energy of the middle 80% of its filled states, over all its element's atoms, and its marks are the means around their 10% and 90% points. Its count includes its share of the bonds, so a formally empty shell has one too.", "What a shell has below the lowest energy that is counted, as in the 2s bands of N, O and F, is left out, so its count can be short.", "Energies are from the Fermi level, and states are counted down to −12 eV, or −17 for Bi 6s. A shell may have gaps between its marks, so its centre is a mean and needn't be a level. Weight in a distant band can pull a mark far out, and the centre too.", "The U lowers the filled states of the shell that it acts on and raises the empty ones, so these figures depend on its size.", "Densities of states are of both spins, and are converged to about 5%, except beside narrow peaks and in dips. Those at the Fermi level are averaged over about 0.1 eV, so beside a steep edge they take in its tail.", "The rest of the states lies in shells that aren't named, such as most elements' outer s, or in no orbital, as between the atoms. Most metals' empty p shells aren't projected on, so their neighbours' counts and shares take in part of that weight.", "These states are calculated without spin–orbit coupling, which would split Bi 6p.", "The remaining notes are on the crystal's structure and ground state.", "r²SCAN+U can choose the wrong magnetic order, or give one to a crystal that really has none.", "A U can give moments to a compound with one d electron that really has none, as it does the metal SrVO₃, and VO₂, whose ions really pair."], "caution": "The crystal's structure or ground state is in some doubt; see the notes after the results.", "values": {"filled_shells": {"Bi 6s": {"electrons_per_atom": 1.8, "centre_eV": -9.91, "lower_mark_eV": -11.8, "upper_mark_eV": -2.8}, "Bi 6p": {"electrons_per_atom": 1.3, "centre_eV": -5.26, "lower_mark_eV": -7.2, "upper_mark_eV": -2.7}, "Mo 4d": {"electrons_per_atom": 3.5, "centre_eV": -5.47, "lower_mark_eV": -7.7, "upper_mark_eV": -1.1}, "O 2p": {"electrons_per_atom": 4.9, "centre_eV": -4.65, "lower_mark_eV": -7.3, "upper_mark_eV": -2.6}}, "states_at_the_fermi_level_per_eV_per_atom": 0.088, "mean_states_per_eV_per_atom_in_ranges_from_the_fermi_level": {"−1.5 to 0 eV": 0.094, "−0.3 to 0 eV": 0.084, "0 to 0.3 eV": 0.091, "0 to 1.5 eV": 0.28}, "shares_at_the_fermi_level_percent": {"Mo 4d": 55, "O 2p": 37, "Bi 6p": 4, "the rest": 3}, "states_at_the_fermi_level_per_eV_per_atom_of_its_element": {"Bi 6s": 0.001, "Bi 6p": 0.023, "Mo 4d": 0.29, "O 2p": 0.049}}, "structure": {"cell": {"a": 3.87, "b": 15.139, "c": 5.595}, "sites": [["Bi", "4c", 0, 0.3076, 0.25], ["Mo", "4c", 0, 0.0834, 0.25], ["O", "4a", 0, 0, 0], ["O", "4c", 0, 0.5907, 0.25], ["O", "8f", 0, 0.1877, 0.0149]], "relaxed_in": "r²SCAN+U (U = 2.7 eV on Mo)", "starting_structure": "a calculated one from the Alexandria database"}, "ground_state": {"method": "r²SCAN+U", "program": "our DFT code", "energy_above_hull_meV_per_atom": 42, "magnetic_order": "ferromagnetic", "kind_of_order_is_decided_in_this_method": false}, "notes_on_the_results": {"notes": ["Within 1.5 eV of the Fermi level the density of states, per eV and atom and averaged over about 0.1 eV, is highest (0.47) at +0.95 eV. It stays above half of that from +0.43 to +1.23 eV. Within 1.5 eV of the Fermi level it is lowest (0.082) at −0.45 eV.", "The remaining notes are on the crystal's structure and ground state.", "The magnetic order is undecided, since the lowest states are too close to rank with confidence.", "The electrons with a U may settle in several states, and this is the lowest that a search found in this cell.", "The crystal comes out as a metal with its U, which suits insulators: a U favours moments, and an order of charges or orbitals that would open a gap can be missed."]}, "run_times": {"this_property": ["Our DFT code, r²SCAN+U single point with density of states (12 atoms, 700 k-points, 3,888-point k-mesh for the density of states, spin-polarised): 85 s on 16 vCPUs (AMD EPYC)."]}}